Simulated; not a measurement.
{"formula": "(ClO2)SbF6", "space_group": "P2/c", "property": "refractive index and optical absorption", "method": {"name": "r²SCAN+rVV10 by independent particles, moved to HSE06's gap, without excitons, local fields, phonons or spin–orbit coupling", "program": "dft", "known_error": "In our tests on three crystals of molecules or rare-gas atoms the refractive index was 6 to 9% too high, partly because their relaxed cells are denser than the measured ones."}, "notes": ["If p, d or f levels of Sb form a band edge, spin–orbit coupling mixes them, which can brighten a weak or forbidden transition, though not one that parity forbids, and can shrink the spread between polarisations.", "The onsets rest on HSE06's gap, which is too narrow in such crystals, and leave out excitons, which lower a real edge and so take back much of that error, or reverse it. In our two tests, that gap lay 0.3 and 0.4 eV above the measured edge of absorption.", "Coordinates of k are in the reciprocal axes of the conventional cell.", "The remaining notes are on the crystal's structure and ground state.", "In a crystal of molecules, the gap in r²SCAN+rVV10 was typically 35 to 45% narrower than by G₀W₀ in our tests."], "structure": {"cell": {"a": 7.002, "b": 5.662, "c": 10.148, "beta": 136.21}, "sites": [["Sb", "2e", 0, 0.0104, 0.25], ["Cl", "2f", 0.5, 0.6258, 0.25], ["O", "4g", 0.2987, 0.4967, 0.0793], ["F", "4g", 0.2209, 0.2395, 0.7877], ["F", "4g", 0.2306, 0.2402, 0.289], ["F", "4g", 0.2237, 0.0044, 0.5136]], "relaxed_in": "r²SCAN+rVV10", "starting_structure": "a measured one from the Crystallography Open Database"}, "values": {"refractive_index_at_long_wavelengths": 1.59, "electronic_permittivity": 2.54, "refractive_index_at_589_nm": 1.62, "refractive_index_at_589_nm_by_polarisation": {"along b": 1.53, "at 7° from a": 1.61, "nearly perpendicular to the ab plane": 1.72}, "birefringence_at_long_wavelengths": 0.179, "birefringence_at_589_nm": 0.195, "abbe_number": 27, "onset_of_direct_absorption_at_1_per_μm_eV": 4.15, "onset_above_band_gap_eV": 0.01, "onset_of_direct_absorption_at_10_per_μm_eV": 4.36, "direct_absorption_at_589_nm_per_μm": 0, "efficiency_of_an_ideal_solar_cell_0.5_μm_thick_by_direct_absorption_percent": 0.0}, "ground_state": {"method": "r²SCAN+rVV10", "program": "dft", "energy_above_hull_meV_per_atom": 0, "magnetic_order": "none"}, "notes_on_the_results": {"notes": ["Every transition is moved up by 1.44 eV, which makes the least direct gap 4.15 eV, as in HSE06. That is also its band gap, to within 0.02 eV.", "The transition across r²SCAN+rVV10's least direct gap, at the zone-boundary point k = (0.5, 0.5, −1), is weak: its Kane energy 2|p|²/m is 0.20 eV, as a mean over polarisations. The first transition at that point whose mean Kane energy is 1 eV or more lies 2.24 eV higher.", "Some polarisation reaches 1 per μm at 4.15 eV, and at 4.27 eV all of them do, a spread of 0.13 eV. The first polarisation lies at 18° from a and the last at 63° from c, 90° apart.", "Up to 11 eV, the mean ε₂, smoothed by 0.1 eV, has peaks of 0.91 at 4.5 eV, 1.9 at 6.4 eV, 0.57 at 7.7 eV and 1.2 at 9.0 eV.", "The remaining notes are on the crystal's structure and ground state.", "Its volume ends 6% smaller than in the measured structure from which it began. The calculation leaves out thermal and zero-point expansion."]}, "run_times": {"this_property": ["HSE06 single point with band energies (20 atoms, 36 k-points, bands at 7 k-points): 20 s on 16 vCPUs (AMD EPYC).", "r²SCAN+rVV10 single point with independent-particle optics (20 atoms, 54 k-points, 136 bands, k·p interpolation between the k-points): 58 s on 4 vCPUs (AMD EPYC).", "r²SCAN+rVV10 single point with independent-particle optics (20 atoms, 54 k-points, 1 k-point for the optics, 32 empty bands): 32 s on 4 vCPUs (AMD EPYC).", "Together these used 11 vCPU-minutes."]}}